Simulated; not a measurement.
{"formula": "Zr4NiIr", "space_group": "I422", "property": "Bader charges", "method": {"name": "r²SCAN, with Bader's analysis of the density", "program": "our DFT code", "known_error": "In our tests on over 100 crystals, our DFT code's and VASP's mean charges of an element differed by 0.01 e in the median, and by about 0.3 e at most, in perchlorates, where our DFT code's match a calculation with all the electrons."}, "notes": ["A Bader charge is not an oxidation state: in a salt it's usually smaller, and in an alloy it also counts how the atoms share the space.", "Our own script averages the atoms' charges, and gives any maximum of the density on a bond between two like atoms of a non-metal or metalloid to those atoms.", "Electrons between the atoms, as in an electride, count as an atom's unless the density has a maximum there.", "The values leave out spin–orbit coupling."], "values": {"mean_charges_e": {"Zr": 0.92, "Ni": -1.36, "Ir": -2.33}, "mean_basin_volumes_Å3": {"Zr": 17.9, "Ni": 18.2, "Ir": 25.4}}, "structure": {"cell": {"a": 6.506, "c": 5.45}, "sites": [["Zr", "8j", 0.3342, 0.8342, 0.25], ["Ni", "2a", 0, 0, 0], ["Ir", "2b", 0, 0, 0.5]], "relaxed_in": "r²SCAN", "starting_structure": "a calculated one, made by putting other elements into a structure from the Materials Project or the Crystallography Open Database and relaxing it with the learned potential PET-OMat"}, "ground_state": {"method": "r²SCAN", "program": "our DFT code", "energy_above_hull_meV_per_atom": 18, "magnetic_order": "none"}, "run_times": {"this_property": ["Our DFT code, r²SCAN single point with Bader charges (6 atoms, 9×9×9 k-mesh): 22 s on 4 vCPUs (AMD EPYC)."]}}